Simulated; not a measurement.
{"formula": "V5Ga4", "space_group": "I4/mmm", "property": "plasma frequency and Fermi velocity", "method": {"name": "r²SCAN", "program": "The DFT code and BoltzTraP2 26.3.1", "known_error": "In our tests on 28 metals, its plasma frequencies missed the measured ones by 13% in the median and were mostly too high, most of all in the magnets Fe and FeSn, at 1.7 and 2.6 times the measured."}, "notes": ["BoltzTraP2 interpolated the bands from 712 irreducible k-points. The sums over the Fermi surface are at 300 K, without spin–orbit coupling, averaged over magnetic domains. The plasma frequency is Drude's, unscreened. All electrons are taken to have one mean free path λ, which isn't calculated. Correlations that make electrons heavier are left out.", "These are the figures of the magnetic order that is given, and can change much with that order.", "The remaining notes are on the crystal's structure and ground state.", "r²SCAN can give a metal moments that are too large, or that the real one lacks, and can choose the wrong order."], "caution": "The crystal's structure or ground state is in some doubt; see the notes after the results.", "values": {"plasma_frequency_eV": 1.9, "rms_fermi_velocity_1e5_m_per_s": 2.59, "resistivity_times_mean_free_path_1e-16_ohm_m2": 37.2, "lowest_plasma_frequency_eV": 1.71, "highest_plasma_frequency_eV": 1.98, "resistivity_times_mean_free_path_along_best_axis_1e-16_ohm_m2": 34.6, "resistivity_times_mean_free_path_along_worst_axis_1e-16_ohm_m2": 43.8, "spin_polarisation_of_current_percent": 47}, "structure": {"cell": {"a": 8.786, "c": 3.285}, "sites": [["V", "2a", 0, 0, 0], ["V", "8i", 0.3328, 0, 0], ["Ga", "8h", 0.3318, 0.3318, 0]], "relaxed_in": "r²SCAN", "starting_structure": "a calculated one from the Alexandria database"}, "ground_state": {"method": "r²SCAN", "program": "dft", "energy_above_hull_meV_per_atom": 74, "magnetic_order": "ferrimagnetic"}, "notes_on_the_results": {"notes": ["The plasma frequency is 1.98 eV in the ab plane and 1.71 along c, with a root mean square of 1.90.", "The resistivity times λ is 34.6 × 10⁻¹⁶ Ω m² in the ab plane and 43.8 along c, with a harmonic mean of 37.2.", "The mean plasma frequency is 1.63 eV for the majority spin and 0.97 eV for the minority spin, which add in squares. In these sums the two spins have 0.23 and 0.06 states per eV and atom, with root-mean-square velocities of 2.51 and 2.88 × 10⁵ m/s. With one relaxation time, the current's spin polarisation is 47%, in favour of the majority spin.", "The remaining notes are on the crystal's structure and ground state.", "Another structure of this formula, one built by analogy with a form of Nb₅Ga₄, in space group P6_3/mcm, lies 31 meV per atom below the crystal.", "In its magnetic order, a distortion strains the crystal by up to 2.0% and shifts atoms by up to 0.07 Å, which is averaged out in the structure that is given."]}, "run_times": {"this_property": ["r²SCAN single point with band energies, 5 runs (9 atoms, 768 k-points, spin-polarised): from 17 s (bands at 114 k-points) to 29 s (bands at 712 k-points) on 16 vCPUs, summing to 2.0 min.", "BoltzTraP2, band interpolation and Boltzmann transport, 3 runs (9 atoms, 10 bands): from 4 s (114 irreducible k-points) to 6 s (712 irreducible k-points) on 4 vCPUs (Intel Xeon), summing to 14 s.", "Together these used 34 vCPU-minutes."]}}